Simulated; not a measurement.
{"formula": "NaPbYBr6", "space_group": "P-31c", "property": "refractive index and optical absorption", "method": {"name": "r²SCAN+rVV10 by independent particles, moved to HSE06's gap, without excitons, local fields, phonons or spin–orbit coupling", "program": "dft", "known_error": "In our tests on 54 crystals with direct gaps over 1.2 eV, it missed the refractive index measured below the gap by 3% on average, while Abbe numbers were about a quarter too high, and absorption near the edge was often only half the measured."}, "notes": ["If p, d or f levels of Pb form a band edge, spin–orbit coupling mixes them, which can shrink the spread between polarisations.", "The onsets share the error of HSE06's gap. In our tests on ten halides of Tl or Pb, HSE06 without spin–orbit coupling missed the measured gap by 0.3 eV on average, either way.", "In our tests on five halides of Tl or Pb, HSE06's gap with the coupling was 0.4 to 1.0 eV narrower than the measured one.", "The remaining notes are on the crystal's structure and ground state.", "The gap of a halide in r²SCAN+rVV10 is typically 25 to 35% too narrow, by our tests.", "With spin–orbit coupling a gap in r²SCAN+rVV10 is usually too narrow, so it needn't be nearer the real one than the gap without."], "caution": "Some of these results are doubtful; see the notes after them.", "values": {"refractive_index_at_long_wavelengths": 1.97, "electronic_permittivity": 3.88, "refractive_index_at_589_nm": 2.04, "refractive_index_at_589_nm_by_polarisation": {"across c": 2.05, "along c": 2.03}, "birefringence_at_long_wavelengths": 0.015, "birefringence_at_589_nm": 0.015, "abbe_number": 19, "onset_of_direct_absorption_at_1_per_μm_eV": 4.44, "onset_above_band_gap_eV": 0.27, "onset_of_direct_absorption_at_10_per_μm_eV": 4.58, "direct_absorption_at_589_nm_per_μm": 0, "efficiency_of_an_ideal_solar_cell_0.5_μm_thick_by_direct_absorption_percent": 0.0}, "structure": {"cell": {"a": 7.248, "c": 12.929}, "sites": [["Na", "2c", "1/3", "2/3", 0.25], ["Pb", "2b", 0, 0, 0], ["Y", "2d", "2/3", "1/3", 0.25], ["Br", "12i", 0.0113, 0.357, 0.6261]], "relaxed_in": "r²SCAN+rVV10", "starting_structure": "a calculated one from the Alexandria database"}, "ground_state": {"method": "r²SCAN+rVV10", "program": "dft", "energy_above_hull_meV_per_atom": 21, "magnetic_order": "none"}, "notes_on_the_results": {"notes": ["Every transition is moved up by 0.52 eV, which makes the least direct gap 4.41 eV, as in HSE06. The band gap in HSE06 is 4.17 eV, and without phonons nothing is absorbed between the two.", "The transition across r²SCAN+rVV10's least direct gap, at Γ, is allowed: its Kane energy 2|p|²/m is 2.50 eV, as a mean over polarisations (3.8 across c and 0.00 along c). That is summed over the 2 transitions within about 0.03 eV of the lowest.", "Some polarisation reaches 1 per μm at 4.42 eV, and at 4.51 eV all of them do, a spread of 0.09 eV. By axis, it is first reached at 4.42 eV across c and 4.51 eV along c.", "Up to 11 eV, the mean ε₂, smoothed by 0.1 eV, has peaks of 6.2 at 5.6 eV and 2.9 at 7.5 eV.", "Spin–orbit coupling, which is left out, narrows the least direct gap by 0.90 eV, and may move the onsets by as much."]}, "run_times": {"this_property": ["HSE06 single point with band energies (18 atoms, 12 k-points, bands at 4 k-points): 18 s on 16 vCPUs (AMD EPYC).", "r²SCAN+rVV10 single point with independent-particle optics (18 atoms, 48 k-points, 188 bands, k·p interpolation between the k-points): 53 s on 4 vCPUs (AMD EPYC).", "r²SCAN+rVV10 single point with independent-particle optics (18 atoms, 48 k-points, 1 k-point for the optics, 58 empty bands): 24 s on 4 vCPUs (AMD EPYC).", "Together these used 9.9 vCPU-minutes."]}}